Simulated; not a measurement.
{"series": "surface segregation, as its sublattice changes (dopant: B; crystal: 4H-SiC; face: (0001); cover: H)", "what_changes": "its sublattice", "about": "These values are gathered from the members' own records, and the series may have further members that aren't given here. A pair of members is compared in the methods that have both. The methods disagree on it if two put it in opposite orders, each by more than any stated margin, and it's otherwise too close to tell if one is within that margin. Signs are counted likewise. A percentage is null where the mean size is within the margin. Agreement between methods doesn't show that they're right.", "quantities": [{"quantity": "the segregation energy from a deep layer to the lowest site in the outermost layer of the atoms that it replaces, with any cover left in place, in eV", "methods_and_checks": ["Plane-wave PAW DFT on slabs in the DFT code, with no zero-point terms. The structures were relaxed with r²SCAN+rVV10, and any other method is a single point on those. This sort of step missed our check against measurements. Against 6 measured segregation enthalpies on Si(001) and Ge(001), r²SCAN+rVV10 was off by 0.29 eV on average (53% of their mean size), and too low in 4. On the same structures the error was 0.30 eV (53%) in HSE06-D3(BJ), 0.26 eV (47%) in rev-vdW-DF2, 0.28 eV (51%) in RPBE. Of 9 differences over 0.3 eV between those cases, r²SCAN+rVV10 had the right sign in 8, and was off by 0.39 eV (72%) on average. The references are all one laboratory's, from growth that may not have reached equilibrium, and no compound was checked. RPBE has no dispersion term, so can put a state that dispersion binds, as it does a large adsorbed molecule, far too high. The methods' agreement is therefore also counted without it. "], "members": [{"member": "C sites", "r²SCAN+rVV10": -0.06, "HSE06-D3(BJ)": -0.07, "rev-vdW-DF2": -0.02, "RPBE": -0.01}, {"member": "Si sites", "r²SCAN+rVV10": -0.17, "HSE06-D3(BJ)": -0.26, "rev-vdW-DF2": -0.15, "RPBE": -0.19}], "agreement": {"margin": 0.03, "all methods but RPBE": {"on_each_member's_sign": {"agree": 1, "disagree": 0, "too_close_to_tell": 1}, "on_each_pair's_order": {"agree": 1, "disagree": 0}}, "all methods": {"on_each_member's_sign": {"agree": 1, "disagree": 0, "too_close_to_tell": 1}, "on_each_pair's_order": {"agree": 1, "disagree": 0}}, "HSE06-D3(BJ) against r²SCAN+rVV10": {"on_each_member's_sign": {"agree": 2, "disagree": 0}, "on_each_pair's_order": {"agree": 1, "disagree": 0}, "mean_difference": -0.05, "mean_absolute_difference_as_percent_of_the_mean_size": 43.5, "mean_absolute_difference_in_changes_between_members_as_percent_of_their_mean_size": 72.7}, "rev-vdW-DF2 against r²SCAN+rVV10": {"on_each_member's_sign": {"agree": 1, "disagree": 0, "too_close_to_tell": 1}, "on_each_pair's_order": {"agree": 1, "disagree": 0}, "mean_difference": 0.03, "mean_absolute_difference_as_percent_of_the_mean_size": 26.1, "mean_absolute_difference_in_changes_between_members_as_percent_of_their_mean_size": 18.2}, "RPBE against r²SCAN+rVV10": {"on_each_member's_sign": {"agree": 1, "disagree": 0, "too_close_to_tell": 1}, "on_each_pair's_order": {"agree": 1, "disagree": 0}, "mean_difference": 0.015, "mean_absolute_difference_as_percent_of_the_mean_size": 30.4, "mean_absolute_difference_in_changes_between_members_as_percent_of_their_mean_size": 63.6}}}, {"quantity": "the segregation energy from a deep layer to the lowest site in the second outermost layer of the atoms that it replaces, with any cover left in place, in eV", "methods_and_checks": ["Plane-wave PAW DFT on slabs in the DFT code, with no zero-point terms. The structures were relaxed with r²SCAN+rVV10, and any other method is a single point on those. This sort of step missed our check against measurements. Against 6 measured segregation enthalpies on Si(001) and Ge(001), r²SCAN+rVV10 was off by 0.29 eV on average (53% of their mean size), and too low in 4. On the same structures the error was 0.30 eV (53%) in HSE06-D3(BJ), 0.26 eV (47%) in rev-vdW-DF2, 0.28 eV (51%) in RPBE. Of 9 differences over 0.3 eV between those cases, r²SCAN+rVV10 had the right sign in 8, and was off by 0.39 eV (72%) on average. The references are all one laboratory's, from growth that may not have reached equilibrium, and no compound was checked. RPBE has no dispersion term, so can put a state that dispersion binds, as it does a large adsorbed molecule, far too high. The methods' agreement is therefore also counted without it. "], "members": [{"member": "C sites", "r²SCAN+rVV10": 0.04, "HSE06-D3(BJ)": 0.02, "rev-vdW-DF2": 0.05, "RPBE": 0.05}, {"member": "Si sites", "r²SCAN+rVV10": 0.05, "HSE06-D3(BJ)": 0.03, "rev-vdW-DF2": 0.04, "RPBE": 0.04}], "agreement": {"margin": 0.03, "all methods but RPBE": {"on_each_member's_sign": {"agree": 0, "disagree": 0, "too_close_to_tell": 2}, "on_each_pair's_order": {"agree": 0, "disagree": 0, "too_close_to_tell": 1}}, "all methods": {"on_each_member's_sign": {"agree": 0, "disagree": 0, "too_close_to_tell": 2}, "on_each_pair's_order": {"agree": 0, "disagree": 0, "too_close_to_tell": 1}}, "HSE06-D3(BJ) against r²SCAN+rVV10": {"on_each_member's_sign": {"agree": 0, "disagree": 0, "too_close_to_tell": 2}, "on_each_pair's_order": {"agree": 0, "disagree": 0, "too_close_to_tell": 1}, "mean_difference": -0.02, "mean_absolute_difference_as_percent_of_the_mean_size": 44.4, "mean_absolute_difference_in_changes_between_members_as_percent_of_their_mean_size": null}, "rev-vdW-DF2 against r²SCAN+rVV10": {"on_each_member's_sign": {"agree": 2, "disagree": 0}, "on_each_pair's_order": {"agree": 0, "disagree": 0, "too_close_to_tell": 1}, "mean_difference": 0.0, "mean_absolute_difference_as_percent_of_the_mean_size": 22.2, "mean_absolute_difference_in_changes_between_members_as_percent_of_their_mean_size": null}, "RPBE against r²SCAN+rVV10": {"on_each_member's_sign": {"agree": 2, "disagree": 0}, "on_each_pair's_order": {"agree": 0, "disagree": 0, "too_close_to_tell": 1}, "mean_difference": 0.0, "mean_absolute_difference_as_percent_of_the_mean_size": 22.2, "mean_absolute_difference_in_changes_between_members_as_percent_of_their_mean_size": null}}}]}